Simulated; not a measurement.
{"formula": "ScCoIr", "space_group": "Imma", "property": "Mössbauer parameters", "of": {"nucleus": "193Ir"}, "method": {"name": "r²SCAN", "program": "dft", "known_error": "These runs use the DFT code's usual PAW data, as the ground state did."}, "notes": ["The hyperfine field rests on the calculated magnetic order, leaves out its orbital and dipolar parts, which can be as large, and isn't given as a value. It has hardly been tested at this nucleus, and may be several times off.", "Spin–orbit coupling is left out, which can move the gradients at and beside Ir. In our tests it moved some heavy elements' by next to nothing, and Bi's in Bi₂Se₃ by over half.", "The gradients are those of the magnetic state, whose order, uneven filling of the orbitals or slight distortion can give a site a gradient or an asymmetry that the structure's symmetry forbids.", "The remaining notes are on the crystal's structure and ground state.", "r²SCAN puts the magnetic metals Cr, Fe and Co too low in energy beside many of their compounds, so one that has been made can seem unstable, most of all where that element is among its competing phases.", "r²SCAN can give a metal moments that are too large, or that the real one lacks, and can choose the wrong order."], "structure": {"cell": {"a": 4.819, "b": 5.419, "c": 6.997}, "sites": [["Sc", "4e", 0, 0.25, 0.6192], ["Co", "4c", 0.25, 0.25, 0.25], ["Ir", "4a", 0, 0, 0]], "relaxed_in": "r²SCAN", "starting_structure": "a calculated one from the Alexandria database"}, "values": {"sites": {"Ir": {"isomer_shift_mm_per_s": 1.44, "quadrupole_splitting_mm_per_s": -4.78, "Vzz_1e21_V_per_m2": -30.8, "asymmetry": 0.2, "Vzz_axis": "at 46° to its shortest bond (to Co)", "contact_hyperfine_field_T": null}}}, "ground_state": {"method": "r²SCAN", "program": "dft", "energy_above_hull_meV_per_atom": 95, "magnetic_order": "ferromagnetic"}, "notes_on_the_results": {"notes": ["The parameters are for atoms at rest. Velocities are for the γ ray of 73 keV. The splitting has the sign of eQVzz, for the ground level's tabulated quadrupole moment Q of +751 mb (Stone, IAEA, INDC(NDS)-0833, 2021).", "At Ir the calculation gives a contact hyperfine field of −21.8 T, counted as positive along the crystal's net spin moment.", "By Löwdin's projections in the DFT code, Ir's d orbitals hold 8.11 electrons, and dxy + dx²−y² − (dxz + dyz)/2 − dz² is +0.12, with z along the axis of Vzz. These counts move charge from anions to cations, so they compare only between sites with like neighbours, and to about 0.03 electron. A positive imbalance makes Vzz more positive, but uneven p orbitals, which aren't counted, often outweigh it.", "The isomer shift is against Ir metal, from the density at the nucleus by a straight line that is fitted to the measured shifts of 7 sites. So few sites make the known error itself unsure, and five of them are complex ions, which we calculated in salts of our own choice."]}, "run_times": {"this_property": ["r²SCAN single point with electric field gradients (6 atoms, 4,320 k-points, spin-polarised): 60 s on 16 vCPUs (Intel Xeon).", "r²SCAN single point with electric field gradients on a coarser k-mesh as a check (6 atoms, 2,025 k-points, spin-polarised): 2.7 min on 4 vCPUs (Intel Xeon).", "r²SCAN single point (6 atoms, 10×10×10 k-mesh, spin-polarised): 51 s on 4 vCPUs (AMD EPYC).", "Together these used 30 vCPU-minutes."]}}